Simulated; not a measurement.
{"formula": "Ti4GeC2S", "space_group": "P-6m2", "property": "optical response and colour of a metal", "method": {"name": "r²SCAN", "program": "dft", "known_error": "In our tests on 21 metals, its reflectance near 633 nm missed the measured one by 4 percentage points in the median, but by 19 to 28 in copper, TiN and AuAl₂, and in an earlier test by 38 in VN."}, "notes": ["The spectrum is that of independent particles, without local fields or spin–orbit coupling. The free electrons' damping isn't calculated, but taken as 0.1 eV. The transitions between bands are smeared by 0.1 eV, and their lifetimes, which would smooth peaks and dips, are left out.", "A reflectance is a flat surface's at normal incidence, and the colour is that of its mirror reflection in daylight. They and ε are means over polarisations. The film is free-standing and has that mean ε, and the sunlight is AM1.5G. The sphere is far smaller than the wavelength, and a value for a range is a mean over photon energy. The dip is the lowest clear local minimum from 390 to 750 nm, and its place is only rough.", "The lowest plasmon is taken as the first energy at which ε₁ rises through zero with an ε₂ under 2, or under 5 if that zero is sharp. The strongest peak of energy loss can lie far higher. Over 8 eV ε₁ often grazes zero, so the plasmon can be many eV wide, and another zero could have counted. Its energy hasn't been tested against measurement."], "structure": {"cell": {"a": 3.141, "c": 12.074}, "sites": [["Ti", "2g", 0, 0, 0.3592], ["Ti", "2h", "1/3", "2/3", 0.171], ["Ge", "1a", 0, 0, 0], ["C", "2i", "2/3", "1/3", 0.2636], ["S", "1d", "1/3", "2/3", 0.5]], "relaxed_in": "r²SCAN", "starting_structure": "a calculated one from the Open Quantum Materials Database"}, "values": {"unscreened_plasma_energy_of_free_electrons_eV": 3.35, "least_unscreened_plasma_energy_over_polarisations_eV": 2.76, "polarisation_of_plasmon_and_onset": "across c", "lowest_plasmon_eV": 20.46, "interband_onset_eV": null, "reflectance_percent": {"450 nm": 42, "550 nm": 51, "633 nm": 53, "650 nm": 53}, "permittivity_at_633_nm": {"ε1": 0.08, "ε2": 19}, "dip_in_reflectance": {"wavelength_nm": 420, "reflectance_percent": 39}, "interband_ε2": {"0.5 eV": 41, "0.75 eV": 39, "1 eV": 33, "1.25 eV": 30, "1.5 eV": 27, "2 eV": 18, "3 eV": 12, "5 eV": 12}, "colour_CIELAB": {"L*": 77, "a*": -1, "b*": 8, "C*": 9}, "sunlight_absorbed_by_an_opaque_piece_percent": 46, "daylight_through_a_10_nm_film_percent": 28, "width_of_hyperbolic_range_eV": 0.0, "absorption_of_a_small_sphere_in_water_um2_per_um3": {"400 to 700 nm": 16, "700 to 1350 nm": 5.1}, "mean_interband_ε2_from_800_to_2500_nm": 34}, "ground_state": {"method": "r²SCAN", "program": "dft", "energy_above_hull_meV_per_atom": 8, "magnetic_order": "none"}, "notes_on_the_results": {"notes": ["The free electrons' plasma energy is 3.35 eV (3.6 across c and 2.8 along c). The plasmon is given for light polarised across c, where the crystal conducts best. That polarisation's ε₁ first rises through zero at 0.67 eV, but with an ε₂ of 44 that is too damped to count as a plasmon. The lowest zero that is sharp, or has little loss, is the plasmon at 20.46 eV.", "For light polarised across c, the ε₂ of the transitions between bands is already over 1 at 0.3 eV, the lowest energy that is looked at, so no onset is given. A clear window, in which it stays under 1 just above the plasmon, is looked for only where the plasmon lies under 5 eV.", "At 633 nm, by axis, ε is −3.9 + 22i across c and 8.0 + 13i along c. Depending on the polarisation, it reflects 59% across c and 41% along c, a contrast of 17 points by the unrounded values.", "The absorption of a small sphere of it in water has no strong, clear peak between 0.5 and 5 eV, but rises to 40 μm² per μm³ by 5 eV. The sphere's plasmon needs ε₁ near −3.5 and a small ε₂.", "From 1.60 eV to 2.71 eV, ε₁ is negative for one polarisation and positive for another, and that is the widest of several such stretches. But to count as hyperbolic it has to be larger in size than ε₂ in both, and no such range is 0.05 eV wide. Within that stretch it comes nearest at 2.24 eV, where ε is −4.0 + 16i across c and 7.8 + 15i along c."]}, "run_times": {"this_property": ["r²SCAN single point with independent-particle optics (8 atoms, 784 k-points, 94 bands, k·p interpolation between the k-points): 73 s on 4 vCPUs (AMD EPYC)."]}}